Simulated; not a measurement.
{"formula": "CeCr2Al20", "space_group": "Fd-3m", "property": "optical response and colour of a metal", "method": {"name": "r²SCAN", "program": "dft", "known_error": "In our tests on 21 metals, its reflectance near 633 nm missed the measured one by 4 percentage points in the median, but by 19 to 28 in copper, TiN and AuAl₂, and in an earlier test by 38 in VN."}, "notes": ["The spectrum is that of independent particles, without local fields or spin–orbit coupling. The free electrons' damping isn't calculated, but taken as 0.1 eV. The transitions between bands are smeared by 0.1 eV, and their lifetimes, which would smooth peaks and dips, are left out.", "A reflectance is a flat surface's at normal incidence, and the colour is that of its mirror reflection in daylight. They and ε are means over polarisations. The film is free-standing and has that mean ε, and the sunlight is AM1.5G. The sphere is far smaller than the wavelength, and a value for a range is a mean over photon energy.", "These are the figures of the magnetic order that is given, and can change much with that order. The plasma energy and colour can be far off if the moments are false. Correlation, which makes the electrons of a narrow f band heavier, is left out, so the real plasma energies are probably lower. r²SCAN misplaces the f levels of Ce, so the transitions from or to them are unreliable.", "The lowest plasmon is taken as the first energy at which ε₁ rises through zero with an ε₂ under 2, or under 5 if that zero is sharp. The strongest peak of energy loss can lie far higher. Over 8 eV ε₁ often grazes zero, so the plasmon can be many eV wide, and another zero could have counted. Its energy hasn't been tested against measurement.", "The remaining notes are on the crystal's structure and ground state.", "r²SCAN leaves the 4f electron of trivalent Ce at the Fermi level, which can make an insulator a metal. A partly filled 4f shell has several states in r²SCAN, and a calculation can end in one that is up to 0.1 eV per atom above the lowest.", "r²SCAN can give a metal moments that are too large, or that the real one lacks, and can choose the wrong order."], "structure": {"origin_choice": 2, "cell": {"a": 14.375}, "sites": [["Ce", "8a", 0.125, 0.125, 0.125], ["Cr", "16d", 0.5, 0.5, 0.5], ["Al", "16c", 0, 0, 0], ["Al", "48f", 0.4894, 0.125, 0.125], ["Al", "96g", 0.0584, 0.0584, 0.3263]], "relaxed_in": "r²SCAN", "starting_structure": "a measured one from the Crystallography Open Database"}, "values": {"unscreened_plasma_energy_of_free_electrons_eV": 2.73, "lowest_plasmon_eV": 16.33, "interband_onset_eV": null, "reflectance_percent": {"450 nm": 62, "550 nm": 68, "633 nm": 70, "650 nm": 70}, "permittivity_at_633_nm": {"ε1": -16, "ε2": 31}, "interband_ε2": {"0.5 eV": 175, "0.75 eV": 111, "1 eV": 81, "1.25 eV": 57, "1.5 eV": 44, "2 eV": 30, "3 eV": 19, "5 eV": 7.8}, "plasmonic_quality_−ε1/ε2_at_633_nm": 0.5, "colour_CIELAB": {"L*": 86, "a*": 0, "b*": 5, "C*": 5}, "sunlight_absorbed_by_an_opaque_piece_percent": 28, "daylight_through_a_10_nm_film_percent": 15, "absorption_of_a_small_sphere_in_water_um2_per_um3": {"400 to 700 nm": 11, "700 to 1350 nm": 2.5}, "mean_interband_ε2_from_800_to_2500_nm": 87}, "ground_state": {"method": "r²SCAN", "program": "dft", "energy_above_hull_meV_per_atom": 0, "magnetic_order": "ferromagnetic"}, "notes_on_the_results": {"notes": ["With the transitions between bands, the lowest plasmon lies at 16.33 eV, where the mean ε₁ rises through zero and ε₂, with the free electrons' part, is 0.11.", "The mean ε₂ of the transitions between bands is already over 1 at 0.3 eV, the lowest energy that is looked at, so no onset is given. A clear window, in which it stays under 1 just above the plasmon, is looked for only where the plasmon lies under 5 eV.", "The absorption of a small sphere of it in water has no strong, clear peak between 0.5 and 5 eV, but rises to 40 μm² per μm³ by 5 eV. The sphere's plasmon needs ε₁ near −3.5 and a small ε₂."]}, "run_times": {"this_property": ["r²SCAN single point with independent-particle optics (46 atoms, 5×5×5 k-mesh, 265 empty bands, spin-polarised): 56 min on 16 vCPUs (AMD EPYC)."]}}